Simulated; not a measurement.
{"formula": "GaAlTe3", "space_group": "Cc", "property": "piezoelectric response", "method": {"name": "r²SCAN+rVV10, from the Berry phases and stresses of strained cells, the Born charges and the vibrations at Γ, at 0 K, with the response to a field in r²SCAN", "program": "dft", "known_error": "In our tests of r²SCAN on three crystals like wurtzite, d₃₃ was 2 to 20% from the measured one, and a soft crystal's coefficients, or those whose electrons' and atoms' parts largely cancel, can be much further off."}, "notes": ["The coefficients are the independent ones of one domain, in Voigt's notation, with x along a and y in the plane of a and b. e is for a held strain, and d for a free crystal. Both change sign in the inverted crystal.", "The values leave out spin–orbit coupling.", "The remaining notes are on the crystal's structure and ground state.", "Without spin–orbit coupling, a narrow gap in r²SCAN+rVV10 of a compound of Sb, Te, Hg or Tl can be too wide as well as too narrow.", "With spin–orbit coupling a gap in r²SCAN+rVV10 is usually too narrow, so it needn't be nearer the real one than the gap without."], "caution": "Some of these results are doubtful; see the notes after them.", "structure": {"cell": {"a": 7.243, "b": 12.686, "c": 7.218, "beta": 108.55}, "sites": [["Ga", "4a", 0, 0.2505, 0], ["Al", "4a", 0.0284, 0.0866, 0.5042], ["Te", "4a", 0.3623, 0.4225, 0.6183], ["Te", "4a", 0.3894, 0.2375, 0.1119], ["Te", "4a", 0.3994, 0.083, 0.6456]], "relaxed_in": "r²SCAN+rVV10", "starting_structure": "a calculated one, made by putting other elements into a structure from the Materials Project or the Crystallography Open Database and relaxing it with the learned potential PET-OMat"}, "values": {"largest_longitudinal_e_C_per_m2": 0.15, "largest_longitudinal_d_pC_per_N": 2.6, "largest_shear_d_pC_per_N": 6.6, "size_of_hydrostatic_d_pC_per_N": 2.0, "largest_longitudinal_g_mV_m_per_N": 27.5, "largest_thickness_coupling_k2_percent": 0.3, "largest_shear_thickness_coupling_k2_percent": 0.6, "largest_clamped_film_e31f_C_per_m2": 0.13, "largest_harvesting_figure_GPa": 0.17, "e_C_per_m2": {"e11": 0.12, "e12": -0.09, "e13": 0.02, "e15": 0.06, "e24": -0.07, "e26": -0.03, "e31": 0.05, "e32": 0.09, "e33": 0.03, "e35": -0.01}, "d_pC_per_N": {"d11": 2.4, "d12": -2.4, "d13": 0.2, "d15": 1.4, "d24": -5.7, "d26": -3.3, "d31": 0.5, "d32": 1.4, "d33": 0.1, "d35": -0.4}, "elastic_constants_GPa": {"C11": 61.8, "C12": 18.5, "C13": 13.3, "C22": 52.9, "C23": 12.2, "C33": 76.0, "C44": 16.8, "C55": 17.6, "C66": 22.1, "C15": 7.2, "C25": -6.7, "C35": -1.1, "C46": -6.6}}, "ground_state": {"method": "r²SCAN+rVV10", "program": "dft", "energy_above_hull_meV_per_atom": 2, "magnetic_order": "none"}, "notes_on_the_results": {"notes": ["The longitudinal e is largest in size along (x, y, z) = (0.94, 0.00, 0.35), at +0.15 C/m². Of that, −0.46 comes from the electrons with the atoms held, and +0.61 from the atoms' shifts.", "A plate's most nearly longitudinal thickness vibration has a coupling k² of up to 0.3%, with the plate's normal along (x, y, z) = (0.94, 0.00, 0.34). Along it, the static permittivity with the cell held is 10.7, and the stiffness against stretching is 67 GPa. A shear thickness vibration's k² is up to 0.6%, with the normal along b. Its motion is along (x, y, z) = (0.56, 0.00, 0.83), with an e of 0.08 C/m² in size and a stiffness at zero field of 12.3 GPa. The static permittivity along that normal is 10.8.", "In a film that its substrate holds in the plane, the transverse coefficient e₃₁,f, which is the charge on its faces for a stretch in the plane, is up to 0.13 C/m² in size, with the film's normal along (x, y, z) = (0.38, 0.90, 0.20). With that normal, e₃₁,f is +0.13 C/m² for a stretch along (x, y, z) = (0.74, −0.43, 0.52), against +0.04 for one across that. Of the +0.13, −0.21 comes from the electrons with the atoms held, and +0.34 from the atoms' shifts. The harvesting figure e₃₁,f²/ε is up to 0.17 GPa, with the normal along (x, y, z) = (0.39, 0.90, 0.19), where the film's relative permittivity is 10.8.", "In size, the largest longitudinal d is 2.6 pC/N, along (x, y, z) = (0.97, 0.00, 0.22). The largest voltage coefficient g of a plate with electrodes on its faces, which is d over the free crystal's permittivity, both along its normal, is 27.5 mV m/N, along (x, y, z) = (0.97, 0.00, 0.23). The largest shear coefficient of any cut is 6.6 pC/N in size, with the field along b, and the shear in a plane that contains the field. The hydrostatic coefficient, which is the polarisation that an equal pressure on all sides gives, is 2.0 pC/N in size.", "The electrons' and the atoms' parts largely cancel, so e and the figures that follow from it are rough."]}, "run_times": {"this_property": ["r²SCAN+rVV10 finite-difference Γ-point phonons with their ground state (10 atoms, 80 k-points): 2.4 min on 16 vCPUs (AMD EPYC).", "r²SCAN DFPT permittivity and Born charges with their ground state (10 atoms, 80 k-points, 7×7×7 k-mesh for the density and further k-points of its own for the field's response): 2.1 min on 16 vCPUs (AMD EPYC).", "r²SCAN+rVV10 single point with Berry-phase polarisation, 9 runs (10 atoms, 5×5×5 k-mesh): 10 to 20 s each on 16 vCPUs (AMD EPYC), summing to 2.1 min.", "Together these used 1.7 vCPU-hours."]}}